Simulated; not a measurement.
{"formula": "C8H24Ge4MnN2S10", "space_group": "I-4", "property": "relaxed structure and formation energy", "method": {"name": "r²SCAN+rVV10", "program": "dft", "known_error": "On molecular and organic crystals with hydrogen in our tests, none with a Hubbard U, it put 14 formation energies 0.1 eV per atom below their measured enthalpies, and made volumes 5% too small, on average. Its competing phases and elements may have used one too. Put on one zero, their energies agreed within 0.13 meV per atom in nine of ten, but about one magnetic run in fifty ended in another state."}, "notes": ["The hull is built from a list of measured and predicted phases of these elements, in the same method. Most of those were relaxed by a learned potential and then loosely by DFT, which in a few left the potential's cell as it was.", "In our tests the cohesive energies of 22 transition metals missed by 0.4 eV per atom on average, and a compound carries its elements' errors in proportion.", "The formation energy leaves out zero-point energy, which matters with so much hydrogen.", "An organic compound can lie far above the hull and still keep, since its bonds change only over high barriers.", "The groups are judged by their atoms' distances, and leave out bonds to metals.", "A label such as N1 counts that element's sites, in the structure's order.", "Our list of phases has no other structure of this formula, so none was compared.", "Its gap is called direct or indirect in the zone of the magnetic cell, which is twice as large as the crystal's primitive cell and folds its bands.", "Without a U, the gap in r²SCAN+rVV10 of a compound with moments on an open d shell can be several times too narrow.", "r²SCAN+rVV10 can choose the wrong magnetic order, or give one to a crystal that really has none."], "structure": {"cell": {"a": 9.403, "c": 14.201}, "sites": [["N", "2a", 0, 0, 0], ["N", "2c", 0, 0.5, 0.25], ["H", "8g", 0.0386, 0.1485, 0.1053], ["H", "8g", 0.0812, 0.1392, 0.8967], ["H", "8g", 0.0577, 0.3578, 0.1444], ["H", "8g", 0.0561, 0.7148, 0.2342], ["H", "8g", 0.0974, 0.3723, 0.3532], ["H", "8g", 0.0834, 0.7934, 0.016], ["Mn", "2b", 0, 0, 0.5], ["Ge", "8g", 0.0734, 0.3233, 0.6606], ["C", "8g", 0.0345, 0.6237, 0.189], ["C", "8g", 0.0503, 0.8814, 0.0608], ["S", "4f", 0, 0.5, 0.5659], ["S", "8g", 0.1076, 0.7562, 0.7477], ["S", "8g", 0.1679, 0.1555, 0.5778]], "relaxed_in": "r²SCAN+rVV10", "before_relaxation": {"source": "a calculated one from the Materials Project", "space_group": "I-4", "cell": {"a": 9.694, "c": 14.561}, "sites": [["N", "2a", 0, 0, 0], ["N", "2c", 0, 0.5, 0.25], ["H", "8g", 0.0011, 0.1511, 0.1027], ["H", "8g", 0.0441, 0.15, 0.8984], ["H", "8g", 0.0517, 0.3591, 0.1458], ["H", "8g", 0.0629, 0.7077, 0.2336], ["H", "8g", 0.0897, 0.3731, 0.3519], ["H", "8g", 0.1289, 0.8248, 0.0148], ["Mn", "2b", 0, 0, 0.5], ["Ge", "8g", 0.0688, 0.3253, 0.6615], ["C", "8g", 0.0375, 0.6193, 0.1897], ["C", "8g", 0.0756, 0.8993, 0.0593], ["S", "4f", 0, 0.5, 0.569], ["S", "8g", 0.1107, 0.7479, 0.7475], ["S", "8g", 0.1565, 0.1577, 0.5792]]}}, "values": {"formation_energy_eV_per_atom": -0.285, "energy_above_hull_meV_per_atom": 52, "cohesive_energy_eV_per_atom": 3.91, "band_gap_eV": 2.25, "gap_is_direct": false, "least_direct_gap_eV": 2.35, "density_g_per_cm3": 2.15, "volume_Å3_per_atom": 12.81, "magnetic_order": "antiferromagnetic", "kind_of_order_is_decided_in_this_method": true, "net_moment_μB_per_formula_unit": 0.0, "covalent_groups_of_non_metals_per_formula_unit": {"C4H12N": 2}, "dimensions_of_bonding": 3, "is_polar": false, "nearest_neighbours_Å": {"H–C": 1.09, "N–C": 1.49, "Ge–S": 2.16, "Mn–S": 2.42}, "neighbours": {"N1 and N2": "4 C at 1.49 Å", "H1, H2, H3, H4, H5 and H6": "1 C at 1.09 Å", "Mn": "4 S at 2.42 Å [MnS₄ tetrahedron, angles 102 to 126°]", "Ge": "4 S (1 at 2.16, 1 at 2.23 and 2 at 2.25 Å) [GeS₄ tetrahedron, angles 102 to 112°]", "C1 and C2": "3 H at 1.09 Å and 1 N at 1.49 Å", "S1 and S2": "2 Ge at 2.23 to 2.25 Å (106 to 107° apart)", "S3": "1 Ge at 2.16 Å and 1 Mn at 2.42 Å (Ge–S–Mn 115°)"}, "shortest_distances_of_other_pairs_Å": {"Ge–Ge": 3.59, "Mn–Ge": 3.86}, "lowest_mixture_of_other_formulas": [{"formula": "CH4", "space_group": "I-43m", "share_of_atoms": 0.439, "formation_energy_eV_per_atom": -0.258, "structure_is_from": "the Materials Project"}, {"formula": "(NH4)2Ge(NH3)S3·2NH3", "space_group": "P-1", "share_of_atoms": 0.212, "formation_energy_eV_per_atom": -0.414, "structure_is_by_analogy": true}, {"formula": "GeS2", "space_group": "I-42d", "share_of_atoms": 0.208, "formation_energy_eV_per_atom": -0.399, "structure_is_from": "the Materials Project"}, {"formula": "C", "share_of_atoms": 0.075}, {"formula": "MnS2", "space_group": "P-3m1", "share_of_atoms": 0.037, "formation_energy_eV_per_atom": -0.8, "structure_is_by_analogy": true}, {"formula": "Mn2GeS4", "space_group": "Pnma", "share_of_atoms": 0.029, "formation_energy_eV_per_atom": -0.819}], "energy_above_that_mixture_meV_per_atom": 52}, "notes_on_the_results": {"notes": ["DFT reaches this structure both by itself and after a learned potential has taken the relaxation's first steps. No distortion of lower symmetry was looked for, except any that an order of spins or orbitals brings, so the crystal may be unstable against one.", "Through its 4 S, Mn shares corners with 4 Ge. Through its 4 S, Ge shares corners with 1 Mn and 3 Ge (Ge–S–Ge 106 to 107°). That count leaves out N and C.", "The formation energy is relative to N₂ molecules, H₂ molecules, antiferromagnetic δ-Mn (lower in r²SCAN+rVV10 than its usual form), diamond Ge, graphite and orthorhombic S₈.", "The spins lie 9.4 Å or more apart and hardly couple, so they would be paramagnetic at all but the lowest temperatures."]}, "run_times": {"relaxation_and_ground_state": ["The learned potential PET-OMat, first guess at the structure, which DFT may not use (49 atoms): 24 s on 4 vCPUs (AMD EPYC).", "r²SCAN+rVV10 single point, 9 runs (spin-polarised): from 12 s (49 atoms, 16 k-points, light settings) to 55 s (49 atoms, 4×4×4 k-mesh) on 16 vCPUs (AMD EPYC), summing to 4.0 min.", "r²SCAN+rVV10 relaxation, 4 runs (spin-polarised): from 21 s (49 atoms, 2×2×2 k-mesh, 7 steps) to 56 s (49 atoms, 16 k-points, 10 steps) on 16 vCPUs (AMD EPYC), summing to 2.6 min.", "r²SCAN+rVV10 single point with band energies, 3 runs (98 atoms, 32 k-points, spin-polarised): from 1.7 min (bands at 18 k-points) to 3.3 min (bands at 38 k-points) on 16 vCPUs (AMD EPYC), summing to 8.1 min.", "Together these used 3.9 vCPU-hours."]}}